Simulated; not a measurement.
{"title": "A matched pair for the selective deposition of HfO₂: HfCp₂Me₂, with Si(nPr)(OMe)₃ as the inhibitor, on Cu(111) and on SiO₂", "precursor": "HfCp₂Me₂ [bis(cyclopentadienyl)dimethylhafnium]", "inhibitor": "Si(nPr)(OMe)₃ [trimethoxy(propyl)silane]", "co-reactant": "H₂O [water]", "series": ["Selective deposition: each precursor, after Si(nPr)(OMe)₃ [trimethoxy(propyl)silane], on two surfaces. The first is bare Cu(111), and the second is amorphous SiO₂ with 4.1 OH per nm²", "Selective deposition: HfCp₂Me₂ [bis(cyclopentadienyl)dimethylhafnium], after each inhibitor, on two surfaces. The first is bare Cu(111), and the second is amorphous SiO₂ with 4.1 OH per nm²"], "method": "Plane-wave PAW DFT, on periodic slabs. Learned potentials quenched any glass and proposed the poses and paths, and r²SCAN+rVV10 refined the lowest, so it gives the structures, bond lengths and charges. The other functionals' energies are single points on those structures, with hybrids only where the slab has a gap. A lower pose or path may exist, and only a few sorts of first reaction were searched. On a layer those were up to three sorts at what is left of the surface, and one attack on the inhibitor.", "known_errors": "Such calculations failed our test of whether they predict a measured selectivity. A kinetic rule, which we fixed beforehand, turned their energies into a call of growth on one surface, on the other, or with no selectivity. It was right for 22 of 50 published cases (44%), where always saying “no selectivity” is right for 25. Of the 25 selective cases it got 6 and had 3 backwards, and it called 9 of the other 25 selective. Where all the functionals agreed it was right for 19 of 38. On 24 further cases it got 11, as does that same guess. This tests the slabs, the energies and that rule together, and says nothing of any one energy's accuracy. The simpler comparisons of rates that are given here weren't tested themselves, and neither they nor the methods' agreement should be read as a forecast of whether or where a film grows. Each surface is one small, ideal patch, which is taken to stay as it is. A rate is that of the most reactive site that was found, however scarce, so a face with few such sites can seem as reactive as one with many. Steps, grain boundaries, dirt, later reactions, the precursor's decomposition in the gas and the growth of nuclei are left out, so a ratio of first steps' rates isn't a film's selectivity. This method's transition states missed our check against measurements: r²SCAN+rVV10 put 18 of 19, mostly of small molecules on silicon and metals, lower against the gas than experiments do, and was off by 0.38 eV on average (76% of their mean size, or 3.7 decades in a rate at 250 °C), and rev-vdW-DF2 by 0.30 eV (59%). A second check judged r²SCAN+rVV10's mean errors by pass marks that we fixed beforehand. Its measurements are mostly of small molecules, and its desorptions mostly of weakly bound ones, near 200 K. The 55 free-energy barriers to desorption from metals were 22% off, mostly too high, which passes, but is no better than guessing one value for all (rev-vdW-DF2 was 30% off, mostly too low, and misses). Without Au and Ag r²SCAN+rVV10's error is 32%, which would miss. The 31 on bare oxides and graphite were 18% off, which passes (rev-vdW-DF2 was 29% off, and misses). The 20 prefactors of desorption were 1.5 decades off, mostly too high, which only just passes, but is no better than guessing one value for all. The 16 free-energy barriers to a first reaction on metals were 26% off, mostly too low, which misses (rev-vdW-DF2 was 26% off, mostly too low, and misses). The 14 free-energy barriers to a layer's decomposition on metals were 51% off, mostly too high, which misses, and is no better than guessing one value for all (rev-vdW-DF2 was 50% off, and misses). The worst was four times too high, in a perfect layer that left its fragments no free site, and 3 more layers gave no value. The 10 chances that a precursor reacts at a collision were 4.2 decades off, too high in 8, which misses, and is no better than guessing one value for all (rev-vdW-DF2 was 4.0 decades off, too high in 8, and misses). About half of those references are our estimates from the dose that saturates a face, whereas the calculation is for its best site. The 12 chances that H₂ or CH₄ reacts at a collision with a metal were 1.6 decades off, too high in 12, which passes (rev-vdW-DF2 was 1.0 decades off, too high in 10, and passes). The 43 full layers' densities were 27% off, which misses. On metals the outcome was right for 42 of 43 molecules that react on heating, and 18 of 27 that leave whole, which misses. Another 5 of its slowest cases hadn't ended. No rate was checked for a precursor of Mo, Ru or Hf, on a native oxide, or for any precursor on a layer. The SiO₂ slab isn't in its lowest form. The values here count from the slab as it was prepared, unless they say otherwise.", "definitions": "Energies are electronic ones, in eV, with no zero-point term. A binding energy, a top and a reaction energy count from the surface and the molecule apart, and are negative where they lie lower. A reaction's top is its highest saddle, or what stands in for one, and its products may lie higher still. Its barrier is that top above the whole molecule's bound state, as it's given. No barrier was searched between that state and the gas or a path's start, so the desorption barrier is taken as the binding's size. A reaction's values are those of the site where its path was followed, and its product may lie lower at another. A table of the fastest reaction's rates takes each method's own fastest at each temperature. But on a layer each reaction's way in from the gas was followed too, and gives the top where it's the harder step. A layer's loss counts from the intact layer, with any co-reactant apart. It's that of one of the better-held molecules, so a weaker one may go sooner, and the last ones later. A method that has no value for it is given r²SCAN+rVV10's in the fates. Those and the uptakes are a freshly dosed layer's, before any co-reactant. A star marks what is bound to the surface, and ·H a molecule or ligand that has taken up a hydrogen.", "rates": {"about": "Rates are by transition-state theory, from each named method's energies on r²SCAN+rVV10's structures, with a value for each temperature. The spread is the range of the methods' logarithms. rev-vdW-DF2 and optB88-vdW are close kin, so their agreement shows little. Gases are ideal, with their translation, rigid rotation, symmetry number and spin. Calculated vibrations are r²SCAN+rVV10's harmonic ones, of the whole molecule and of the surface's light atoms that it engages. A small imaginary one counts as real, and any under 50 cm⁻¹ is raised to that. Estimated vibrations come from a rule of ours, which turns a gas's rigid motions into soft vibrations and is fitted to calculated ones, so their prefactors are only typical ones. On 919 calculated states, most of them outside that fit, it misses the free energy's thermal part by 12% on average (about 13-fold in a rate at 280 °C), and by far more with bulky ligands, so it's shifted to match a like calculated state where there is one. For a bulky precursor that is bonded or reacting on an insulator's layer, that shift instead comes from fits of ours to how tightly its structure is held, made on about 4,000 calculated states. With each face left out in turn, they miss those states' thermal part by 5% on average (about threefold in a rate at 250 °C). They're less sure in the most crowded states, and at a top that is no saddle. Every site is taken to cover 0.2 nm², to match the calculated one, to ignore its neighbours and to trap each molecule that strikes it while it's empty. Desorption follows from that by detailed balance. “At once” marks a constant over kT/h, about 10¹³ s⁻¹, where this theory fails and no spread is given. A reaction's rate is how fast an unreacted site is converted for good, if that were its only reaction. A product can fall back until its by-product leaves, or until a further step uses it up, which is assumed to take a second. Only the time that a site spends unreacted is counted, so a rate can exceed that step's. A layer's group that leaves as a molecule counts as lost only once it's in the gas. An H atom that splits off an arriving molecule on a metal is assumed not to return. The rate includes the wait for a molecule, so it can't exceed the collisions, and methods that all reach that limit may still differ on the barrier. Tunnelling, other conformers and a weakly bound molecule's free gliding are left out, so the spread isn't the whole error. These are single steps on an ideal face, and not rates of growth.", "celsius": [150, 250, 350], "pressures_Pa": {"precursor": 10, "inhibitor": 100, "co-reactant": 100}}, "surfaces": {"Cu(111)": {"is": "bare Cu(111)", "work_function_eV": {"r²SCAN+rVV10": 4.93}}, "SiO₂": {"is": "amorphous SiO₂ with 4.1 OH per nm²", "note": "This is one patch of 1.5 nm² of one glass, whose sites differ from each other and from other patches'. It has strained small rings, and hollows about 5 Å deep.", "slab's_band_edges_from_the_vacuum_eV": {"r²SCAN+rVV10": {"highest_filled": -8.15, "lowest_empty": -1.93}, "HSE06-D3(BJ)": {"highest_filled": -9.09, "lowest_empty": -1.75}}}}, "precursor_on_the_clean_surfaces": {"Cu(111)": {"cell": "0.88 nm², 64 atoms before the gas, 4×4 k-points and 510 eV", "whole_molecule": {"held_by": "no bond or hydrogen bond, going by distances", "shortest_distances_Å": {"its H to the face's Cu": 1.99}, "bader_charge_of_the_bound_molecule_e": 0.03, "binding_energy_eV": {"r²SCAN+rVV10": -0.93, "rev-vdW-DF2": -0.69, "optB88-vdW": -0.87, "spread": "0.24 eV (26%)"}, "vibrations": "calculated", "desorption": {"log10_prefactor_per_second_at_250_C": 17.3, "log10_rate_constant_per_second": {"r²SCAN+rVV10": [7.1, 9.0, 10.4], "rev-vdW-DF2": [9.9, 11.3, 12.3], "optB88-vdW": [7.8, 9.7, 10.9], "spread": [2.8, 2.3, 1.9]}}}, "fastest_reaction_by_r²SCAN+rVV10_at_250_C": {"equation": "HfCp₂Me₂ → C₁₂H₁₅Hf* + H*, by C–H scission", "doubts": ["Some of these results are doubtful; see the notes after them."], "sort": "scission of one of its C–H bonds", "lengths_at_its_top_Å": {"C–H, parting": 1.7}, "bader_charge_of_the_gas's_atoms_at_its_end_e": -0.74, "reaction_energy_eV": {"r²SCAN+rVV10": -0.82, "rev-vdW-DF2": -0.26, "optB88-vdW": -0.34, "spread": "0.56 eV (68%)"}, "vibrations": "calculated", "log10_prefactor_per_second_at_250_C": 12.9, "notes_on_the_results": {"doubts": ["By r²SCAN+rVV10 at 250 °C its H could return within a second, so its rate holds only if that H is carried off.", "Its reaction energy is that of a lower form of the product, to which no way was calculated."]}}, "other_reactions": [{"equation": "HfCp₂Me₂ → HfC₁₁H₁₃* + CH₃*", "doubts": ["Some of these results are doubtful; see the notes after them."], "r²SCAN+rVV10": {"reaction_energy_eV": -0.92}, "notes_on_the_results": {"doubts": ["Its top is a constrained structure, and no saddle.", "At 250 °C its product mostly falls back.", "On its path the molecule comes near its periodic image, so the values include that contact."]}}, {"equation": "HfCp₂Me₂ → Hf(C₅H₅)₂Me* + Me*", "doubts": ["Its top is the highest structure on the lowest way through all that DFT's search calculated, and may be no true saddle.", "Some of these results are doubtful; see the notes after them."], "r²SCAN+rVV10": {"reaction_energy_eV": -0.95}, "notes_on_the_results": {"doubts": ["At 250 °C its product mostly falls back.", "Its top has no imaginary vibration among the atoms that were moved, so it's very flat, or needs more of the face to move."]}}, {"equation": "HfCp₂Me₂ → Hf(C₅H₅)Me₂* + C₅H₅*", "doubts": ["Some of these results are doubtful; see the notes after them."], "r²SCAN+rVV10": {"reaction_energy_eV": -0.96}, "notes_on_the_results": {"doubts": ["At 250 °C its product mostly falls back.", "On its path the molecule comes near its periodic image, so the values include that contact."]}}]}, "SiO₂": {"whole_molecule": {"held_by": "no bond or hydrogen bond, going by distances", "shortest_distances_Å": {"its C to the face's H": 2.1}, "bader_charge_of_the_bound_molecule_e": 0.06, "binding_energy_eV": {"r²SCAN+rVV10": -1.2, "rev-vdW-DF2": -1.09, "optB88-vdW": -1.44, "HSE06-D3(BJ)": -1.35, "ωB97M-V": -1.3, "spread": "0.35 eV (29%)"}, "vibrations": "calculated", "desorption": {"log10_prefactor_per_second_at_250_C": 18.1, "log10_rate_constant_per_second": {"r²SCAN+rVV10": [5.3, 7.8, 9.4], "rev-vdW-DF2": [6.6, 8.9, 10.3], "optB88-vdW": [2.4, 5.5, 7.5], "HSE06-D3(BJ)": [3.4, 6.3, 8.2], "ωB97M-V": [4.1, 6.8, 8.6], "spread": [4.2, 3.4, 2.8]}}}, "fastest_reaction_by_r²SCAN+rVV10_at_250_C": {"equation": "O–H* + HfCp₂Me₂ → O–Hf(C₅H₅)₂Me* + CH₄", "doubts": ["Some of these results are doubtful; see the notes after them."], "sort": "exchange of its Me with the face's O–H", "lengths_at_its_top_Å": {"O–H, parting": 1.31, "Hf–C, parting": 2.43, "H–C, forming": 1.32, "Hf–O, forming": 3.58}, "reaction_energy_with_the_by_product_in_the_gas_eV": {"r²SCAN+rVV10": -2.51, "rev-vdW-DF2": -2.42, "optB88-vdW": -2.74, "HSE06-D3(BJ)": -2.58, "ωB97M-V": -2.59, "spread": "0.32 eV (13%)"}, "desorption_barrier_of_the_by_product_eV": {"r²SCAN+rVV10": 0.16, "rev-vdW-DF2": 0.15, "optB88-vdW": 0.22, "HSE06-D3(BJ)": 0.18, "ωB97M-V": 0.18, "spread": "0.07 eV (44%)"}, "vibrations": "calculated", "log10_prefactor_per_second_at_250_C": 12.4, "notes_on_the_results": {"doubts": ["Another proposed path, which might be lower, came to nothing in DFT."]}}, "other_reactions": [{"equation": "O–H* + HfCp₂Me₂ → O–Hf(C₅H₅)Me₂* + CpH", "doubts": ["Some of these results are doubtful; see the notes after them."], "r²SCAN+rVV10": {"reaction_energy_with_the_by_product_in_the_gas_eV": -0.49}, "notes_on_the_results": {"doubts": ["Its saddle is very loose, or another motion's."]}}]}}, "inhibitor_on_the_clean_surfaces": {"Cu(111)": {"cell": "1.48 nm², 108 atoms before the gas, 3×3 k-points and 540 eV", "whole_molecule": {"held_by": "no bond or hydrogen bond, going by distances", "shortest_distances_Å": {"its O to the face's Cu": 2.24}, "bader_charge_of_the_bound_molecule_e": -0.05, "binding_energy_eV": {"r²SCAN+rVV10": -1.28, "rev-vdW-DF2": -0.89, "optB88-vdW": -1.09, "spread": "0.39 eV (30%)"}, "vibrations": "calculated", "desorption": {"log10_prefactor_per_second_at_250_C": 18.7, "log10_rate_constant_per_second": {"r²SCAN+rVV10": [4.3, 7.1, 8.9], "rev-vdW-DF2": [9.0, 10.9, 12.1], "optB88-vdW": [6.6, 8.9, 10.5], "spread": [4.7, 3.8, 3.2]}}}, "fastest_reaction_by_r²SCAN+rVV10_at_250_C": {"equation": "Si(nPr)(OMe)₃ → C₆H₁₅O₃Si* + H*, by C–H scission", "doubts": ["Some of these results are doubtful; see the notes after them."], "sort": "scission of one of its C–H bonds", "lengths_at_its_top_Å": {"C–H, parting": 1.71}, "bader_charge_of_the_gas's_atoms_at_its_end_e": -0.66, "reaction_energy_eV": {"r²SCAN+rVV10": -0.72, "rev-vdW-DF2": -0.12, "optB88-vdW": -0.22, "spread": "0.60 eV (83%)"}, "vibrations": "calculated and estimated", "log10_prefactor_per_second_at_250_C": 12.2, "notes_on_the_results": {"doubts": ["By r²SCAN+rVV10 at 250 °C its H could return within a second, so its rate holds only if that H is carried off.", "Its reaction energy is that of a lower form of the product, to which no way was calculated."]}}, "other_reactions": [{"equation": "Si(nPr)(OMe)₃ → Si(nPr)(OMe)₂* + OMe*", "doubts": ["Some of these results are doubtful; see the notes after them."], "r²SCAN+rVV10": {"reaction_energy_eV": -0.55}, "notes_on_the_results": {"doubts": ["At 250 °C its product mostly falls back.", "Its reaction energy is that of a lower form of the product, to which no way was calculated."]}}]}, "SiO₂": {"whole_molecule": {"held_by": "2 hydrogen bonds between its O and the face's H", "shortest_distances_Å": {"its O to the face's H": 1.68}, "bader_charge_of_the_bound_molecule_e": 0.07, "binding_energy_eV": {"r²SCAN+rVV10": -1.42, "rev-vdW-DF2": -1.36, "optB88-vdW": -1.7, "HSE06-D3(BJ)": -1.54, "ωB97M-V": -1.47, "spread": "0.34 eV (24%)"}, "vibrations": "calculated", "desorption": {"log10_prefactor_per_second_at_250_C": 20.5, "log10_rate_constant_per_second": {"r²SCAN+rVV10": [4.8, 7.8, 9.9], "rev-vdW-DF2": [5.6, 8.5, 10.4], "optB88-vdW": [1.5, 5.2, 7.6], "HSE06-D3(BJ)": [3.4, 6.7, 8.9], "ωB97M-V": [4.3, 7.4, 9.5], "spread": [4.1, 3.3, 2.8]}}}, "fastest_reaction_by_r²SCAN+rVV10_at_250_C": {"equation": "O–H* + Si(nPr)(OMe)₃ → O–Si(nPr)(OMe)₂* + MeOH", "sort": "exchange of its OMe with the face's O–H", "lengths_at_its_top_Å": {"O–H, parting": 1.36, "Si–O, parting": 1.78, "H–O, forming": 1.08, "Si–O, forming": 2.09}, "reaction_energy_with_the_by_product_in_the_gas_eV": {"r²SCAN+rVV10": -0.9, "rev-vdW-DF2": -0.85, "optB88-vdW": -1.02, "HSE06-D3(BJ)": -1.0, "ωB97M-V": -0.91, "spread": "0.17 eV (19%)"}, "desorption_barrier_of_the_by_product_eV": {"r²SCAN+rVV10": 0.4, "rev-vdW-DF2": 0.32, "optB88-vdW": 0.43, "HSE06-D3(BJ)": 0.33, "ωB97M-V": 0.39, "spread": "0.11 eV (27%)"}, "vibrations": "calculated", "log10_prefactor_per_second_at_250_C": 12.0}}}, "inhibitor_layers": {"Cu(111)": {"form": "a layer of SiC₆H₁₅O₃ from Si(nPr)(OMe)₃, held by C–Cu and O–Cu bonds (Si(nPr)(OMe)₃ → SiC₆H₁₅O₃* + ½ H₂)", "molecules_in_the_cell": 3, "molecules_per_nm2": 2.0, "height_Å": 6.2, "bonds_to_the_face": {"C–Cu": {"for_each_molecule": 1.0, "mean_Å": 2.05}}, "share_of_the_face_hidden_from_above": 0.94, "widest_opening_from_above_Å": 1.5, "widest_opening_with_one_missing_Å": 4.8, "energy_of_adding_the_first_eV": {"r²SCAN+rVV10": -0.35, "rev-vdW-DF2": 0.07, "optB88-vdW": -0.09, "spread": "0.42 eV (120%)"}, "notes_on_the_results": {"doubts": ["By r²SCAN+rVV10 this form wouldn't be taken up in 100 s at 100 Pa and then stay for a second, between 100 and 300 °C, so the layer may not form.", "At 200 °C, with the inhibitor at 100 Pa and what it gives off at 0.1 Pa, this layer's free energy is about 1.4 eV a cell above that of the clean face, by r²SCAN+rVV10 and a lone molecule's thermal terms. So it would fill only with more of the inhibitor, or less of that gas."]}}, "SiO₂": {"form": "a layer of SiC₅H₁₃O₂ from Si(nPr)(OMe)₃, held by Si–O bonds, in place of some of the face's H (Si(nPr)(OMe)₃ + H* → SiC₅H₁₃O₂* + CH₄O)", "molecules_in_the_cell": 4, "molecules_per_nm2": 2.8, "height_Å": 4.7, "bonds_to_the_face": {"Si–O": {"for_each_molecule": 1.0, "mean_Å": 1.64}}, "hydrogen_bonds": {"the face's O–H to its O": {"for_each_molecule": 0.2, "mean_Å": 1.66}}, "share_of_the_face_hidden_from_above": 0.97, "widest_opening_from_above_Å": 0.7, "widest_opening_with_one_missing_Å": 4.2, "face's_protons_left_in_the_cell": {"O–H": 2}, "energy_of_adding_the_first_eV": {"r²SCAN+rVV10": -0.97, "rev-vdW-DF2": -0.94, "optB88-vdW": -1.12, "HSE06-D3(BJ)": -1.1, "ωB97M-V": -1.0, "spread": "0.18 eV (19%)"}, "loss_by_heat": {"equation": "C₅H₁₃O₂Si* + H* → C₃H₈ + C₂H₆O₂Si*", "doubts": ["The step C₅H₁₃O₂Si* + H* → C₃H₈ + C₂H₆O₂Si* uses up a cell's 2 remaining acidic H, so by itself it can take at most 2 of its 4 molecules, and only thins the layer.", "Some of these results are doubtful; see the notes after them."], "reaction_energy_with_the_by_product_in_the_gas_eV": {"r²SCAN+rVV10": -0.63, "rev-vdW-DF2": -0.66, "optB88-vdW": -0.49, "HSE06-D3(BJ)": -0.66, "ωB97M-V": -0.55, "spread": "0.17 eV (27%)"}, "vibrations": "calculated", "log10_rate_per_molecule_per_second": {"r²SCAN+rVV10": [-17.2, -11.5, -7.6], "rev-vdW-DF2": [-16.5, -10.9, -7.1], "optB88-vdW": [-17.7, -11.9, -8.0], "HSE06-D3(BJ)": [-17.9, -12.1, -8.1], "ωB97M-V": [-19.4, -13.3, -9.1], "spread": [2.9, 2.4, 2.0]}, "notes_on_the_results": {"doubts": ["A stretch of its way has no located saddle, and a higher one may lie there.", "The step C₅H₁₃O₃Si* + H* → C₅H₁₄O₃Si uses up a cell's 2 remaining acidic H, so by itself it can take at most 2 of its 4 molecules, and only thins the layer.", "The layer is crowded, in that its weakest molecule gains 0.3 eV less than a lone one in r²SCAN+rVV10. Any one molecule's loss can relieve that, so a fast loss may only thin the layer."]}}, "loss_by_H₂O": {"equation": "C₅H₁₃O₂Si* + H₂O → C₅H₁₄O₃Si + H*", "doubts": ["Some of these results are doubtful; see the notes after them."], "reaction_energy_with_the_by_product_in_the_gas_eV": {"r²SCAN+rVV10": 1.01, "rev-vdW-DF2": 0.88, "optB88-vdW": 1.29, "HSE06-D3(BJ)": 1.08, "ωB97M-V": 1.17, "spread": "0.41 eV (41%)"}, "vibrations": "calculated", "log10_rate_per_molecule_per_second": {"r²SCAN+rVV10": [-9.8, -7.7, -6.3], "rev-vdW-DF2": [-10.0, -7.9, -6.5], "optB88-vdW": [-10.1, -8.0, -6.5], "HSE06-D3(BJ)": [-11.5, -9.1, -7.5], "ωB97M-V": [-11.2, -8.8, -7.3], "spread": [1.7, 1.4, 1.2]}, "notes_on_the_results": {"doubts": ["The layer is crowded, in that its weakest molecule gains 0.3 eV less than a lone one in r²SCAN+rVV10. Any one molecule's loss can relieve that, so a fast loss may only thin the layer."]}}, "notes_on_the_results": {"doubts": ["By r²SCAN+rVV10 this form wouldn't be taken up in 100 s at 100 Pa and then stay for a second, between 100 and 300 °C, so the layer may not form."]}}}, "precursor_on_a_full_layer": {"Cu(111)": "It wasn't calculated, since this layer isn't shown to stay at any of these temperatures, by any of the methods.", "SiO₂": {"note": "These take the layer as given, though r²SCAN+rVV10 doesn't show it to stay at 150 or 250 or 350 °C.", "not_searched": ["The clean face's reaction O–H* + HfCp₂Me₂ → O–Hf(C₅H₅)Me₂* + CpH wasn't searched here."], "whole_molecule": {"held_by": "no bond or hydrogen bond, going by distances", "shortest_distances_Å": {"its H to an inhibitor's O": 2.19}, "height_of_its_Hf_above_the_undisturbed_layer's_highest_heavy_atom_Å": 2.6, "bader_charge_of_the_bound_molecule_e": 0.0, "binding_energy_eV": {"r²SCAN+rVV10": -0.59, "rev-vdW-DF2": -0.56, "optB88-vdW": -0.83, "HSE06-D3(BJ)": -0.64, "ωB97M-V": -0.7, "spread": "0.27 eV (46%)"}, "vibrations": "estimated", "desorption": {"log10_rate_constant_per_second": {"r²SCAN+rVV10": [12.1, "at once", "at once"], "rev-vdW-DF2": [12.4, "at once", "at once"], "optB88-vdW": [9.3, 10.9, 12.0], "HSE06-D3(BJ)": [11.5, 12.7, "at once"], "ωB97M-V": [10.8, 12.1, 13.0], "spread": [3.1, null, null]}}}}}, "precursor_on_a_layer_with_one_molecule_missing": {"Cu(111)": "It wasn't calculated, since this layer isn't shown to stay at any of these temperatures, by any of the methods.", "SiO₂": {"note": "These take the layer as given, though r²SCAN+rVV10 doesn't show it to stay at 150 or 250 or 350 °C.", "not_searched": ["The clean face's reaction O–H* + HfCp₂Me₂ → O–Hf(C₅H₅)Me₂* + CpH wasn't searched here."], "whole_molecule": {"held_by": "no bond or hydrogen bond, going by distances", "shortest_distances_Å": {"its H to an inhibitor's O": 2.39}, "height_of_its_Hf_above_the_undisturbed_layer's_highest_heavy_atom_Å": 0.9, "bader_charge_of_the_bound_molecule_e": 0.01, "binding_energy_eV": {"r²SCAN+rVV10": -0.77, "rev-vdW-DF2": -0.72, "optB88-vdW": -1.07, "HSE06-D3(BJ)": -0.84, "ωB97M-V": -0.89, "spread": "0.35 eV (45%)"}, "vibrations": "estimated", "desorption": {"log10_prefactor_per_second_at_250_C": 17.8, "log10_rate_constant_per_second": {"r²SCAN+rVV10": [9.9, 11.5, 12.5], "rev-vdW-DF2": [10.6, 12.0, 12.9], "optB88-vdW": [6.4, 8.6, 10.1], "HSE06-D3(BJ)": [9.1, 10.8, 11.9], "ωB97M-V": [8.5, 10.3, 11.5], "spread": [4.2, 3.4, 2.8]}}}, "fastest_reaction_by_r²SCAN+rVV10_at_250_C": {"equation": "O–H* + HfCp₂Me₂ → O–Hf(C₅H₅)₂Me* + CH₄", "sort": "exchange of its Me with the face's O–H", "lengths_at_its_top_Å": {"O–H, parting": 1.1, "Hf–C, parting": 2.49, "H–C, forming": 1.49, "Hf–O, forming": 2.47}, "reaction_energy_with_the_by_product_in_the_gas_eV": {"r²SCAN+rVV10": -1.9, "rev-vdW-DF2": -1.68, "optB88-vdW": -2.11, "HSE06-D3(BJ)": -1.83, "ωB97M-V": -2.07, "spread": "0.43 eV (23%)"}, "desorption_barrier_of_the_by_product_eV": {"r²SCAN+rVV10": 0.34, "rev-vdW-DF2": 0.3, "optB88-vdW": 0.45, "HSE06-D3(BJ)": 0.33, "ωB97M-V": 0.4, "spread": "0.15 eV (44%)"}, "vibrations": "calculated and estimated", "log10_prefactor_per_second_at_250_C": 10.9}}}, "comparison": {"about": "These are calculated steps on ideal slabs, and no forecast of whether or where a film grows, even where the methods agree. A rule that we built on such steps called 22 of 50 published cases of selective deposition rightly (44%), where always saying “no selectivity” gets 25. What follows comes from the same states as the rates above. The precursor's uptake is how often an empty site gains it for at least a second. Where the bound molecule stays that long, every collision is assumed to count, less any that a calculated saddle before that state turns back. Otherwise it's the collisions times the chance of its likeliest reaction that leaves its central atom there. It has a range where a product can fall back or carry that atom off, or where the whole molecule, if it ignored its neighbours, would fill most sites but leaves within a second, as the further step that uses that state up takes a second or no time. Where r²SCAN+rVV10 has a by-product leave within that second, its calculated exit is the further step, and gives no range. By our own criterion the inhibitor stays where a lone molecule takes the layer's form within 100 s at 100 Pa, and then can't return to the gas within a second. A form that loses an H to a metal, or an acidic one to a bare metallic nitride's N or a metal's adsorbed O (whose hop to the metal is assumed), stays instead unless it's over 0.2 eV uphill in free energy, with that H adsorbed or gone as H₂ at 0.1 Pa, and always where we lack the H's energy. The layer is then taken to be complete, unless heat removes one of its molecules, or takes one over the top of a scission on a metal (other than a β hydrogen's), within a second, which may only thin it, and the precursor then has no rate. Nor has it where a form that wouldn't last crosses such a top, or loses one of two fragments other than H, sooner than it returns to the gas. Otherwise, where no form stays the surface is taken to be clean, though a few molecules may still break there, and where only another form does, whose layer wasn't calculated, the precursor has no rate. A layer is full by our own cut-off on what a further molecule gains, and a missing molecule's site is as it was before the inhibitor came. Further bonds, cross-links and reactions of a molecule's leftover ligands are left out, and only a few sorts of loss were searched. A form that has given off a by-product is assumed not to return, though on a hydroxylated oxide it might, by taking a neighbouring OH's proton.", "the_inhibitor's_fate": {"Cu(111)": {"r²SCAN+rVV10": ["doesn't stay", "doesn't stay", "doesn't stay"], "rev-vdW-DF2": ["doesn't stay", "doesn't stay", "doesn't stay"], "optB88-vdW": ["doesn't stay", "doesn't stay", "doesn't stay"]}, "SiO₂": {"r²SCAN+rVV10": ["reacts too slowly to stay", "reacts too slowly to stay", "reacts too slowly to stay"], "rev-vdW-DF2": ["reacts too slowly to stay", "reacts too slowly to stay", "reacts too slowly to stay"], "optB88-vdW": ["reacts too slowly to stay", "stays", "stays"], "HSE06-D3(BJ)": ["reacts too slowly to stay", "reacts too slowly to stay", "reacts too slowly to stay"], "ωB97M-V": ["reacts too slowly to stay", "reacts too slowly to stay", "reacts too slowly to stay"]}}, "log10_of_the_precursor's_uptake_on_Cu(111)_over_that_on_SiO₂": {"without the inhibitor": {"r²SCAN+rVV10": ["-6.3 to -2.3", "-5.9 to -3.0", "-5.4 to -3.1"], "rev-vdW-DF2": ["-10.5 to -6.8", "-9.3 to -6.6", "-8.2 to -6.1"], "optB88-vdW": ["-9.4 to -5.5", "-8.5 to -5.6", "-7.8 to -5.6"], "spread": [4.5, 3.6, 3.0]}}, "at_250_C": {"the inhibitor": "By r²SCAN+rVV10, on Cu(111) the inhibitor doesn't stay, and on SiO₂ it reacts too slowly to stay. On SiO₂ the inhibitor would react in about 10^3.2 s, so a longer dose or a slightly lower barrier would leave some of it. By optB88-vdW, on SiO₂ it stays.", "without the inhibitor": "By r²SCAN+rVV10, on Cu(111) the precursor is taken up by reacting (HfCp₂Me₂ → C₁₂H₁₅Hf* + H*, by C–H scission), at about 10^-2 s⁻¹, or at very roughly 10^1 s⁻¹ if the product of another path (HfCp₂Me₂ → Hf(C₅H₅)₂Me* + Me*), which can fall back, is used up at once. On Cu(111) that holds only if the H that it loses doesn't return, which is unlikely unless it reacts further, as the step is uphill in free energy even with that H gone as H₂. On SiO₂ the precursor is taken up by reacting (O–H* + HfCp₂Me₂ → O–Hf(C₅H₅)₂Me* + CH₄), at about 10^4 s⁻¹. Its calculated uptake is at least tenfold faster on SiO₂ by all 3 methods."}}}